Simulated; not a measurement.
{"material": "amorphous Al₅₃Si₃₄Y₁₃ oxide", "family": "silicate glasses and oxynitrides", "design": {"base": "Al", "second": "Y", "second_percent": 13, "third": "Si", "third_percent": 34, "fourth": null, "fourth_percent": 0, "nitrogen": 0}, "nominal_atomic_percent": {"Al": 19.85, "O": 62.55, "Si": 12.73, "Y": 4.87}, "method": "One cell of this glass, which learned potentials quenched from the melt and DFT then relaxed. One cell's values scatter about the glass's. Springs kept the hot anions from pairing. So fast a quench leaves more disorder than a real glass has, and the composition may really crystallise or unmix. VASP then calculated the cells in r²SCAN+rVV10 at one k-point, without spin. A cell counts as relaxed if no force is over 0.15 eV/Å. A learned potential proposes how the ions follow a strain or a field, and directions in which it slides are pinned. That can leave one cell's modulus a fifth too high. The moduli are Voigt's averages, an upper bound. Neighbours are counted within 1.32 times the cation's usual distance to its three nearest anions, and their means are over the cations. The mean bond length averages each kind of bond's median. The formation energy is from the elements' crystals and molecules, whose runs had their own cutoff and k-meshes, with no correction. The electrons' responses are plain r²SCAN's. The spectrum is of independent electrons on a finer mesh, with the empty bands raised by HSE06's shift. Tauc's line is fitted where α is 30,000 to 200,000 per cm, and no gap is given where it ends well below the cells' lowest transitions. The index is at 633 nm, from ε∞ in a finite field, with that spectrum's dispersion.", "check_against_measurements": {"summary": "Against measurements on dense films and bulk glasses of oxides and oxynitrides, this method's mean error, and its root-mean-square error in a change, were: density 1% low and 5% (45 cases); Young's modulus 18% low and 21% (29 cases); index 1% high and 3% (34 cases); dielectric constant κ 3% low and 37% (76 cases); Tauc gap 13% low and 23% (31 cases, and 1 with no value). Over amorphous materials of all sorts, they were 1% high and 2% for 50 bond lengths, and 1% high and 13% for 53 coordination numbers. No formation energy or thermal conductivity was compared.", "properties": {"density": {"bar": "met", "least_change_taken_as_resolved": "12%"}, "Young's modulus": {"bar": "missed, with an error in a change of 21% (23% among films), against a bar of 11% and 64% for predicting no change", "least_change_taken_as_resolved": "26%"}, "refractive index": {"bar": "missed, with an error in a change of 4.1% among films, against a bar of 3.5% and 19% for predicting no change", "least_change_taken_as_resolved": "7%"}, "dielectric constant κ": {"bar": "missed, with an error in a change of 37% (45% among films), against a bar of 15% and 90% for predicting no change", "least_change_taken_as_resolved": "45%"}, "Tauc gap": {"bar": "missed, with an error in a change of 23%, against a bar of 9% and 39% for predicting no change", "least_change_taken_as_resolved": "26%"}, "mean bond length": {"bar": "missed, with an error in a change of 2.7% among films, against a bar of 2% and 22% for predicting no change", "least_change_taken_as_resolved": "4%"}, "mean coordination number": {"bar": "missed, with an error in a change of 13% (15% among films), against a bar of 10% and 69% for predicting no change", "least_change_taken_as_resolved": "17%"}}}, "atoms_in_the_cell": {"Al": 19, "O": 60, "Si": 12, "Y": 5}, "density_g_per_cm3": 3.2, "mean_coordination": 4.667, "mean_bond_length_angstrom": 1.863, "formation_energy_ev_per_atom": -3.217, "static_dielectric_constant": 7.543, "refractive_index": 1.656, "tauc_gap_ev": 6.552, "electronic_dielectric_constant": 2.701, "hse06_gap_between_levels_at_gamma_ev": 5.743, "failures": ["It gave no elastic constants. They came out unstable, which this method's noise can cause."], "structure_from_the_learned_potential": {"cubic_cell_side_angstrom": 10.6, "positions_angstrom": {"Al": [[3.337, 5.183, 2.676], [7.561, 6.191, 9.737], [3.324, 3.365, 4.631], [9.464, 3.492, 10.322], [7.01, 9.266, 0.853], [8.521, 2.811, 6.04], [2.234, 6.146, 0.031], [7.875, 5.554, 4.484], [4.175, 10.519, 0.082], [6.772, 3.493, 8.814], [9.166, 3.83, 2.941], [8.907, 6.98, 1.869], [7.26, 0.094, 6.032], [1.272, 7.234, 7.657], [1.575, 4.233, 8.545], [3.67, 9.469, 7.707], [4.148, 3.759, 9.63], [9.729, 0.772, 4.081], [0.909, 10.375, 0.396]], "O": [[2.916, 5.091, 9.405], [5.64, 2.493, 9.88], [1.171, 5.492, 7.408], [7.549, 0.057, 1.721], [4.045, 7.51, 4.755], [0.742, 1.38, 4.573], [5.384, 4.556, 8.675], [1.306, 2.243, 1.485], [3.644, 1.689, 4.602], [9.003, 1.942, 2.816], [8.697, 1.949, 0.137], [1.911, 5.142, 1.428], [8.416, 5.528, 2.78], [5.77, 0.912, 5.857], [9.864, 9.624, 4.198], [2.629, 10.118, 0.806], [7.539, 8.039, 2.069], [0.17, 3.682, 9.269], [7.963, 4.434, 9.809], [10.255, 3.135, 6.261], [5.84, 10.485, 10.023], [5.293, 8.843, 8.144], [8.199, 3.828, 4.588], [10.055, 4.044, 1.316], [5.26, 8.811, 1.241], [10.395, 7.659, 2.442], [9.102, 6.305, 5.461], [6.041, 6.532, 0.005], [6.718, 2.598, 1.77], [3.549, 10.086, 6.124], [10.134, 7.849, 8.124], [3.584, 7.245, 0.02], [0.958, 6.874, 9.776], [7.19, 9.113, 5.26], [2.78, 2.774, 8.809], [4.551, 6.472, 2.306], [2.789, 8.017, 8.032], [1.49, 1.272, 7.142], [1.859, 8.802, 3.639], [4.414, 4.719, 4.254], [7.167, 6.679, 8.102], [9.068, 6.807, 0.006], [0.248, 4.031, 3.509], [8.573, 1.122, 5.422], [1.358, 7.483, 5.83], [2.056, 3.476, 5.804], [7.515, 8.723, 9.849], [0.947, 0.857, 9.652], [3.373, 0.203, 8.889], [2.65, 3.538, 3.025], [4.293, 5.746, 6.615], [10.383, 9.134, 10.521], [4.624, 10.182, 3.731], [4.402, 3.898, 0.874], [7.523, 2.921, 7.401], [4.413, 1.281, 1.241], [6.351, 6.389, 4.823], [2.175, 6.094, 3.877], [0.483, 10.384, 2.163], [7.544, 10.113, 7.685]], "Si": [[10.203, 7.759, 9.788], [2.374, 7.563, 4.566], [0.974, 2.231, 5.941], [6.567, 9.608, 8.866], [4.908, 7.224, 0.931], [1.066, 3.734, 2.046], [5.351, 2.569, 0.9], [4.784, 6.036, 5.174], [8.007, 1.563, 1.522], [2.091, 1.273, 8.659], [4.453, 0.374, 5.133], [0.287, 9.037, 3.098]], "Y": [[5.927, 8.482, 3.627], [2.556, 0.908, 2.654], [0.506, 5.29, 5.338], [4.728, 6.62, 8.487], [8.309, 7.859, 6.751]]}}, "structure_relaxed_by_dft": {"cubic_cell_side_angstrom": 10.536, "positions_angstrom": {"Al": [[3.42, 5.041, 2.534], [7.519, 6.163, 9.631], [3.312, 3.378, 4.621], [9.401, 3.454, 10.238], [6.955, 9.248, 0.809], [8.476, 2.775, 5.996], [2.195, 6.127, 0.018], [7.824, 5.516, 4.437], [4.156, 10.378, 0.196], [6.725, 3.452, 8.767], [9.098, 3.796, 2.913], [8.814, 6.922, 1.825], [7.251, 0.116, 5.974], [1.252, 7.223, 7.602], [1.57, 4.202, 8.464], [3.655, 9.423, 7.682], [4.115, 3.743, 9.591], [9.728, 0.71, 4.0], [0.838, 10.409, 0.491]], "O": [[2.894, 5.068, 9.34], [5.579, 2.51, 9.879], [1.132, 5.484, 7.378], [7.493, 0.048, 1.758], [4.037, 7.468, 4.715], [0.785, 1.349, 4.543], [5.347, 4.522, 8.616], [1.265, 2.171, 1.466], [3.643, 1.711, 4.615], [8.975, 1.925, 2.797], [8.613, 1.922, 0.123], [1.908, 5.072, 1.387], [8.323, 5.471, 2.726], [5.765, 0.939, 5.838], [9.828, 9.492, 4.315], [2.553, 10.08, 0.891], [7.441, 7.979, 2.003], [0.167, 3.643, 9.184], [7.909, 4.406, 9.74], [10.199, 3.099, 6.226], [5.833, 10.436, 9.988], [5.282, 8.813, 8.086], [8.141, 3.797, 4.563], [9.99, 4.008, 1.289], [5.17, 8.822, 1.182], [10.293, 7.578, 2.453], [9.067, 6.274, 5.382], [6.0, 6.531, 10.486], [6.688, 2.603, 1.811], [3.534, 10.045, 6.106], [10.08, 7.892, 8.065], [3.538, 7.229, 10.534], [0.942, 6.896, 9.712], [7.134, 9.075, 5.208], [2.773, 2.745, 8.787], [4.555, 6.447, 2.266], [2.795, 7.953, 7.955], [1.495, 1.238, 7.12], [1.86, 8.722, 3.574], [4.452, 4.655, 4.141], [7.143, 6.643, 7.991], [9.007, 6.775, 10.518], [0.238, 3.991, 3.486], [8.561, 1.11, 5.339], [1.353, 7.433, 5.768], [2.057, 3.461, 5.814], [7.509, 8.687, 9.763], [0.9, 0.853, 9.609], [3.348, 0.171, 8.901], [2.618, 3.46, 3.006], [4.237, 5.63, 6.511], [10.282, 9.131, 10.528], [4.593, 10.143, 3.712], [4.364, 3.921, 0.961], [7.484, 2.855, 7.37], [4.383, 1.271, 1.293], [6.322, 6.361, 4.776], [2.211, 5.998, 3.833], [0.345, 10.351, 2.267], [7.54, 10.092, 7.622]], "Si": [[10.121, 7.785, 9.734], [2.374, 7.478, 4.502], [0.984, 2.197, 5.92], [6.557, 9.585, 8.794], [4.87, 7.208, 0.889], [1.055, 3.682, 2.027], [5.307, 2.562, 0.965], [4.76, 5.977, 5.086], [7.959, 1.55, 1.534], [2.076, 1.245, 8.648], [4.447, 0.394, 5.124], [0.257, 8.935, 3.143]], "Y": [[5.887, 8.45, 3.586], [2.53, 0.908, 2.73], [0.514, 5.248, 5.298], [4.704, 6.578, 8.364], [8.305, 7.844, 6.65]]}}, "run_times": ["melt and quench on the learned potential PET-MAD-S 1.6 (with VASP's single points, to correct its pressure), 6 runs (96 to 104 atoms): 2,570 to 10,517 s each on 4 vCPUs (AMD EPYC, Intel Xeon).", "r²SCAN+rVV10 relaxation in VASP, 6 runs (96 to 104 atoms): 221 to 573 s each on 16 vCPUs (AMD EPYC, Intel Xeon).", "r²SCAN response to a field in VASP, 4 runs (96 to 99 atoms): 1,222 to 1,649 s each on 16 vCPUs (AMD EPYC).", "r²SCAN+rVV10 force constants in VASP, 4 runs (96 to 99 atoms): 440 to 637 s each on 16 vCPUs (AMD EPYC, Intel Xeon).", "r²SCAN+rVV10 elastic constants in VASP, with no result: 882 s on 16 vCPUs (AMD EPYC).", "HSE06 levels in VASP, 4 runs (96 to 99 atoms): 152 to 448 s each on 16 vCPUs (AMD EPYC, Intel Xeon).", "r²SCAN optical spectrum in VASP, 4 runs (96 to 99 atoms): 514 to 757 s each on 16 vCPUs (AMD EPYC).", "r²SCAN+rVV10 elastic constants in VASP, 5 runs (96 to 104 atoms): 660 to 1,057 s each on 16 vCPUs (AMD EPYC)."]}